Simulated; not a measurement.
{"material": "amorphous Al₂Zr₂O₇ on monolayer WS₂", "family": "amorphous insulators on monolayer channels", "design": {"channel": "WS2", "host": "Al", "guest": "Zr", "share": 0.5, "nitrogen": 0}, "what": "one periodic stack of amorphous Al₂Zr₂O₇ and monolayer WS₂, with two interfaces", "formula": "Al22W12Zr22H8O81S24", "method": "A stack is periodic, with one perfect trigonal prismatic sheet of 12 formula units between the two faces of a film of the insulator. The film was melted and quenched alone by the learned potential PET-MAD, with every mass set to 25 u, and four hydrogens on each face, which extra anions balance (two H₂O in an oxide). Restraints kept it within 21 Å, the anions apart, and each hydrogen on an anion near its face. That potential, with D3's dispersion, laid the sheet on the film and set the stack's height. Then r²SCAN+rVV10 relaxed its atoms for up to about eight steps at Γ, and r²SCAN at one other k-point lined up the sheet and the film's middle by the potentials at their atoms. The insulator's edges are medians over 6 cells of the glass alone, which PET-MAD quenched and r²SCAN relaxed. They are from PBE0 with 1/ε∞ of exact exchange, in one snapshot of PET-MAD's zero-point and 300 K vibrations. The sheet is cut from the 2H crystal, as r²SCAN+rVV10 relaxes that. Its edges are the free sheet's in HSE06, each moved as spin–orbit coupling moves r²SCAN's. The code is our DFT code, but for the crystal, the spin–orbit shifts and the glass's ε∞, which are VASP's.", "check_against_measurements": {"summary": "This method failed its check, against 20 barriers for holes by photoemission on MoS₂ and WS₂ of one or more layers. A change of insulator was 1.31 eV off (root mean square), where 0.5 was allowed and predicting no change gives 1.28. The values were 1.0 eV off, and the worst, one each of TiO₂ and ZnO, 2.5 eV. Three changes of channel on silica were 0.95 eV off, against 0.57. Six conduction edges by internal photoemission were from 0.4 eV too low to 1.4 eV too high. These figures are from before hydrogen was tethered to the anions in the melt. The channel's gap, which the barrier for electrons subtracts, is unchecked, as are the density, the permittivity and the bonds.", "properties": {}}, "caveats": ["The barriers rest on the dipoles of the film's faces, which the potential and the assumed amount of hydrogen set, and the standard errors leave that out. The potential feels no long-range field, and nothing keeps a film unpolarised. So a stack's barriers are for the film's middle, between faces whose own can differ by 2 eV. An insulator that is grown on a sheet may meet it quite differently, and its screening of the sheet's gap isn't included.", "A stack has a gap if r²SCAN gives it over 0.3 eV at its one k-point. The others are averaged in, and the mean is unsound if they are the majority.", "By our own rule, a cell is partly crystallised if its cations' strongest Bragg peak is over half a perfect crystal's. Glassy ones have 0.15 to 0.4 of it, and some lie between.", "The hybrid's gaps of these glasses can miss those of real films by about 2 eV either way. Silica's is 9.9 eV against a measured 8.9 (Afanas'ev and Stesmans, 2000).", "The quick quench leaves defects in some films, such as molecules of water, or silicon with under four anions."], "against_photoemission": "This very pair wasn't compared. In the check's Al₂O₃ on monolayer WS₂, the barrier for holes is 0.32 eV above one group's measured value. In the check's ZrO₂ on monolayer WS₂, the barrier for holes is 0.57 eV below one group's measured value. This design may miss by another amount.", "this_stack": {"electron_barrier_ev": 0.96, "hole_barrier_ev": 3.283, "r2scan_gap_at_one_k_point_ev": 2.377}, "mean_of_all_stacks": {"electron_barrier_ev": 1.801, "hole_barrier_ev": 2.442, "percent_with_a_gap": 100.0}, "partly_crystallised": false, "strongest_bragg_peak_of_the_cations": 0.272, "closest_pair_across_without_hydrogen": {"atoms": "S–O", "angstrom": 2.86}, "hydrogens_on_no_anion": 0, "oxygens_with_two_or_more_hydrogens": 0, "quench_ps": 14.4, "structure_from_learned_potential": {"lattice_angstrom": [[10.97, 0.0, 0.0], [-5.485, 9.5, 0.0], [0.0, 0.0, 25.424]], "sites_fractional": [["W", 0.1764, 0.6568, 0.0639], ["S", 0.8433, 0.3229, 0.0026], ["S", 0.8448, 0.3249, 0.1256], ["W", 0.3434, 0.9901, 0.0644], ["S", 0.0103, 0.6568, 0.0021], ["S", 0.0099, 0.657, 0.1251], ["W", 0.1765, 0.1561, 0.0636], ["S", 0.8423, 0.8235, 0.0025], ["S", 0.8439, 0.8241, 0.1252], ["W", 0.3428, 0.4898, 0.0642], ["S", 0.0099, 0.1569, 0.0024], ["S", 0.011, 0.1578, 0.1251], ["W", 0.5109, 0.8236, 0.0649], ["S", 0.1774, 0.4903, 0.0024], ["S", 0.1763, 0.4908, 0.125], ["W", 0.5112, 0.3231, 0.0636], ["S", 0.1774, 0.9899, 0.0023], ["S", 0.1759, 0.9904, 0.1252], ["W", 0.6769, 0.6563, 0.0642], ["S", 0.3435, 0.3236, 0.0023], ["S", 0.3442, 0.3224, 0.1242], ["W", 0.8436, 0.9905, 0.0641], ["S", 0.5097, 0.656, 0.0038], ["S", 0.5096, 0.6558, 0.1259], ["W", 0.6769, 0.1572, 0.0646], ["S", 0.3454, 0.8236, 0.0038], ["S", 0.3429, 0.8229, 0.1258], ["W", 0.8433, 0.4901, 0.0637], ["S", 0.5102, 0.1555, 0.0027], ["S", 0.5098, 0.1572, 0.1258], ["W", 0.0102, 0.8233, 0.0636], ["S", 0.6768, 0.4907, 0.0022], ["S", 0.6768, 0.4901, 0.1252], ["W", 0.0104, 0.324, 0.064], ["S", 0.6766, 0.9906, 0.0036], ["S", 0.678, 0.9908, 0.126], ["O", 0.4474, 0.8014, 0.6937], ["O", 0.2279, 0.2498, 0.5517], ["O", 0.3188, 0.845, 0.8857], ["O", 0.2255, 0.9228, 0.3516], ["O", 0.0298, 0.5644, 0.3882], ["O", 0.1157, 0.7568, 0.5601], ["O", 0.114, 0.9635, 0.7249], ["Al", 0.4422, 0.1862, 0.6771], ["Al", 0.9438, 0.9084, 0.6996], ["O", 0.0303, 0.7614, 0.8104], ["Zr", 0.9669, 0.3577, 0.5503], ["O", 0.1519, 0.1189, 0.2863], ["O", 0.7062, 0.5088, 0.6396], ["O", 0.1742, 0.7127, 0.4625], ["Zr", 0.1793, 0.8871, 0.4963], ["O", 0.6063, 0.4356, 0.3436], ["Al", 0.2643, 0.7384, 0.8308], ["Al", 0.8072, 0.0667, 0.7709], ["O", 0.2581, 0.4005, 0.3301], ["O", 0.4173, 0.7353, 0.8049], ["O", 0.7297, 0.0137, 0.3363], ["Zr", 0.9457, 0.2057, 0.6657], ["O", 0.1926, 0.3564, 0.2198], ["O", 0.7231, 0.7371, 0.4195], ["Zr", 0.9575, 0.6567, 0.6086], ["O", 0.2139, 0.0781, 0.4679], ["O", 0.8774, 0.469, 0.7971], ["O", 0.1593, 0.2377, 0.6791], ["O", 0.8787, 0.4447, 0.6012], ["Al", 0.8263, 0.1956, 0.3289], ["Zr", 0.5966, 0.0363, 0.6245], ["Al", 0.1652, 0.9081, 0.7814], ["O", 0.8566, 0.2253, 0.8018], ["Al", 0.9572, 0.5981, 0.4452], ["Al", 0.3358, 0.3721, 0.3849], ["Al", 0.5429, 0.0188, 0.4271], ["O", 0.5456, 0.1269, 0.7791], ["O", 0.4344, 0.1615, 0.2913], ["O", 0.3877, 0.2269, 0.7361], ["Zr", 0.4804, 0.7159, 0.579], ["O", 0.5564, 0.811, 0.9075], ["Zr", 0.396, 0.2161, 0.5503], ["Al", 0.6559, 0.5545, 0.3943], ["O", 0.4335, 0.7014, 0.4979], ["O", 0.0798, 0.346, 0.6127], ["O", 0.5272, 0.3232, 0.8419], ["Zr", 0.0992, 0.1751, 0.4832], ["Zr", 0.631, 0.5873, 0.7], ["O", 0.8108, 0.681, 0.5572], ["Zr", 0.733, 0.3003, 0.7488], ["O", 0.4741, 0.2749, 0.4741], ["O", 0.1581, 0.7329, 0.6545], ["Zr", 0.6024, 0.7363, 0.8456], ["O", 0.7659, 0.5126, 0.4312], ["O", 0.8967, 0.0012, 0.6506], ["O", 0.3784, 0.983, 0.4594], ["Al", 0.8202, 0.1116, 0.445], ["Zr", 0.0947, 0.4162, 0.3705], ["O", 0.3107, 0.5904, 0.6247], ["O", 0.1558, 0.4712, 0.5201], ["O", 0.7287, 0.2647, 0.3056], ["O", 0.1824, 0.338, 0.7877], ["O", 0.6315, 0.4005, 0.5507], ["O", 0.2018, 0.5559, 0.7315], ["O", 0.421, 0.5228, 0.8521], ["Zr", 0.6866, 0.3424, 0.4788], ["O", 0.8968, 0.2523, 0.3959], ["Al", 0.1489, 0.2734, 0.2802], ["O", 0.8082, 0.1814, 0.6093], ["O", 0.6885, 0.1666, 0.4675], ["Zr", 0.8334, 0.8731, 0.5867], ["O", 0.9888, 0.7785, 0.4513], ["Al", 0.5911, 0.2725, 0.3324], ["O", 0.2941, 0.8596, 0.7769], ["Al", 0.6413, 0.5548, 0.5818], ["O", 0.9044, 0.4633, 0.496], ["O", 0.4125, 0.8594, 0.5897], ["Zr", 0.3575, 0.5345, 0.77], ["O", 0.6722, 0.9203, 0.8003], ["Al", 0.3785, 0.135, 0.4281], ["O", 0.6878, 0.4648, 0.7429], ["O", 0.9261, 0.1913, 0.5044], ["Zr", 0.5229, 0.7349, 0.424], ["O", 0.4479, 0.8537, 0.3853], ["O", 0.1823, 0.3222, 0.4267], ["O", 0.9477, 0.9428, 0.5197], ["Al", 0.6912, 0.3461, 0.6117], ["O", 0.6429, 0.6997, 0.6262], ["Zr", 0.0333, 0.4204, 0.7862], ["O", 0.2868, 0.5945, 0.4114], ["Zr", 0.1767, 0.1714, 0.7506], ["O", 0.6548, 0.9416, 0.4447], ["O", 0.3934, 0.0126, 0.6614], ["O", 0.5742, 0.171, 0.578], ["O", 0.7044, 0.0684, 0.7135], ["Al", 0.4289, 0.1848, 0.801], ["Al", 0.2609, 0.0847, 0.3223], ["Al", 0.2509, 0.6072, 0.4784], ["O", 0.1964, 0.6145, 0.3146], ["O", 0.8224, 0.751, 0.7332], ["O", 0.2757, 0.0103, 0.5655], ["Al", 0.2689, 0.6706, 0.6773], ["O", 0.9357, 0.0355, 0.4307], ["O", 0.9215, 0.3475, 0.7114], ["O", 0.952, 0.0625, 0.7456], ["O", 0.5709, 0.6292, 0.7716], ["Zr", 0.2321, 0.754, 0.3748], ["O", 0.6639, 0.9105, 0.58], ["O", 0.4633, 0.5116, 0.569], ["O", 0.4127, 0.4853, 0.6961], ["O", 0.1566, 0.559, 0.8379], ["Zr", 0.5033, 0.9193, 0.7571], ["Al", 0.2723, 0.8838, 0.6127], ["Al", 0.8854, 0.8635, 0.4521], ["O", 0.7517, 0.6882, 0.8568], ["O", 0.4848, 0.5249, 0.4104], ["O", 0.0019, 0.2845, 0.305], ["O", 0.2454, 0.0765, 0.8126], ["Zr", 0.8303, 0.632, 0.798], ["O", 0.9482, 0.8154, 0.6408], ["O", 0.6298, 0.2506, 0.6737], ["O", 0.3256, 0.2071, 0.3766], ["Zr", 0.2862, 0.3873, 0.6222], ["O", 0.5353, 0.1604, 0.3911], ["O", 0.4105, 0.2789, 0.6274], ["H", 0.4514, 0.1389, 0.2566], ["H", 0.2696, 0.3559, 0.2022], ["H", 0.6425, 0.97, 0.3174], ["H", 0.2626, 0.6081, 0.2915], ["H", 0.4936, 0.3842, 0.8544], ["H", 0.2554, 0.8437, 0.912], ["H", 0.4831, 0.8363, 0.9095], ["H", 0.3491, 0.5072, 0.8774]]}, "structure_after_r2scan": {"lattice_angstrom": [[10.97, 0.0, 0.0], [-5.485, 9.5, 0.0], [0.0, 0.0, 25.424]], "sites_fractional": [["W", 0.2349, 0.6828, 0.066], ["S", 0.901, 0.3484, 0.0047], ["S", 0.9024, 0.349, 0.1282], ["W", 0.4016, 0.0162, 0.067], ["S", 0.0678, 0.6825, 0.0045], ["S", 0.0684, 0.6822, 0.128], ["W", 0.234, 0.1818, 0.0664], ["S", 0.901, 0.848, 0.0048], ["S", 0.9019, 0.8494, 0.1284], ["W", 0.4013, 0.5159, 0.0666], ["S", 0.068, 0.182, 0.0044], ["S", 0.067, 0.1817, 0.1278], ["W", 0.5687, 0.8486, 0.0669], ["S", 0.2356, 0.5162, 0.0042], ["S", 0.2342, 0.5172, 0.1274], ["W", 0.5687, 0.349, 0.0666], ["S", 0.2351, 0.0155, 0.0048], ["S", 0.2344, 0.0158, 0.1285], ["W", 0.7351, 0.6816, 0.0671], ["S", 0.4017, 0.3491, 0.0049], ["S", 0.4013, 0.3486, 0.128], ["W", 0.9013, 0.0154, 0.0662], ["S", 0.5693, 0.6817, 0.0056], ["S", 0.568, 0.6816, 0.1288], ["W", 0.7349, 0.1821, 0.0667], ["S", 0.403, 0.8505, 0.0058], ["S", 0.4011, 0.8485, 0.1285], ["W", 0.9015, 0.5153, 0.0664], ["S", 0.5682, 0.1822, 0.005], ["S", 0.5686, 0.1826, 0.1286], ["W", 0.0681, 0.8491, 0.0666], ["S", 0.7347, 0.5155, 0.0048], ["S", 0.7355, 0.515, 0.1286], ["W", 0.0685, 0.3491, 0.0662], ["S", 0.7341, 0.0151, 0.0049], ["S", 0.7355, 0.0157, 0.1284], ["O", 0.4296, 0.7928, 0.6925], ["O", 0.2137, 0.2426, 0.551], ["O", 0.2934, 0.8336, 0.8868], ["O", 0.2124, 0.919, 0.3534], ["O", 0.0161, 0.5576, 0.3883], ["O", 0.096, 0.7475, 0.5588], ["O", 0.0952, 0.9544, 0.7243], ["Al", 0.426, 0.1789, 0.6766], ["Al", 0.925, 0.8987, 0.699], ["O", 0.0101, 0.7538, 0.8091], ["Zr", 0.9525, 0.3516, 0.5497], ["O", 0.1357, 0.1129, 0.2868], ["O", 0.6886, 0.5005, 0.6388], ["O", 0.1616, 0.7071, 0.4617], ["Zr", 0.1662, 0.88, 0.496], ["O", 0.5909, 0.4274, 0.3443], ["Al", 0.2487, 0.7304, 0.8315], ["Al", 0.7887, 0.0578, 0.7702], ["O", 0.2448, 0.3942, 0.331], ["O", 0.4, 0.7278, 0.8041], ["O", 0.7213, 0.0067, 0.3305], ["Zr", 0.9282, 0.1957, 0.6652], ["O", 0.2054, 0.3649, 0.2221], ["O", 0.7092, 0.7318, 0.4192], ["Zr", 0.9401, 0.6481, 0.608], ["O", 0.1997, 0.0709, 0.4681], ["O", 0.8612, 0.4616, 0.7955], ["O", 0.1419, 0.2271, 0.6781], ["O", 0.8612, 0.4356, 0.6004], ["Al", 0.8151, 0.1896, 0.3258], ["Zr", 0.5798, 0.0278, 0.6237], ["Al", 0.1474, 0.8994, 0.781], ["O", 0.8364, 0.2169, 0.8003], ["Al", 0.9439, 0.5929, 0.4451], ["Al", 0.3218, 0.3662, 0.3857], ["Al", 0.5288, 0.0137, 0.4268], ["O", 0.528, 0.119, 0.7779], ["O", 0.4187, 0.1553, 0.2909], ["O", 0.3704, 0.2193, 0.7351], ["Zr", 0.4621, 0.7072, 0.5786], ["O", 0.5332, 0.8025, 0.9061], ["Zr", 0.3814, 0.2077, 0.5493], ["Al", 0.6417, 0.549, 0.394], ["O", 0.4202, 0.6965, 0.4969], ["O", 0.0622, 0.3354, 0.6118], ["O", 0.5132, 0.3181, 0.8395], ["Zr", 0.0857, 0.169, 0.483], ["Zr", 0.6123, 0.5792, 0.6995], ["O", 0.7924, 0.6732, 0.5562], ["Zr", 0.7159, 0.2923, 0.7484], ["O", 0.4597, 0.2691, 0.473], ["O", 0.1408, 0.7245, 0.6535], ["Zr", 0.5835, 0.7289, 0.8458], ["O", 0.7531, 0.5092, 0.4309], ["O", 0.8761, 0.9906, 0.6506], ["O", 0.3679, 0.9803, 0.4611], ["Al", 0.8084, 0.1072, 0.4434], ["Zr", 0.0818, 0.4104, 0.369], ["O", 0.2914, 0.5807, 0.6238], ["O", 0.1426, 0.4673, 0.5202], ["O", 0.7161, 0.2599, 0.3054], ["O", 0.1634, 0.3285, 0.7864], ["O", 0.615, 0.3931, 0.5499], ["O", 0.1839, 0.5474, 0.7306], ["O", 0.4032, 0.5137, 0.8512], ["Zr", 0.672, 0.3379, 0.4776], ["O", 0.8849, 0.2437, 0.3932], ["Al", 0.1403, 0.2708, 0.2794], ["O", 0.7912, 0.1721, 0.6086], ["O", 0.6773, 0.1642, 0.4655], ["Zr", 0.8155, 0.8641, 0.5861], ["O", 0.9753, 0.7729, 0.451], ["Al", 0.5767, 0.2649, 0.3315], ["O", 0.2769, 0.8514, 0.7773], ["Al", 0.6237, 0.5468, 0.5813], ["O", 0.89, 0.4571, 0.4953], ["O", 0.394, 0.8514, 0.5889], ["Zr", 0.3392, 0.5263, 0.77], ["O", 0.6533, 0.9121, 0.7995], ["Al", 0.3629, 0.1271, 0.4274], ["O", 0.6701, 0.4573, 0.7417], ["O", 0.913, 0.187, 0.503], ["Zr", 0.5088, 0.7298, 0.4232], ["O", 0.432, 0.8481, 0.3858], ["O", 0.1691, 0.3181, 0.4276], ["O", 0.9299, 0.9353, 0.5192], ["Al", 0.674, 0.3383, 0.6112], ["O", 0.6246, 0.691, 0.6256], ["Zr", 0.0155, 0.4115, 0.7854], ["O", 0.2727, 0.5887, 0.4105], ["Zr", 0.1585, 0.1623, 0.7503], ["O", 0.6426, 0.9378, 0.4426], ["O", 0.3772, 0.0047, 0.6615], ["O", 0.5564, 0.1632, 0.5775], ["O", 0.6856, 0.0586, 0.7127], ["Al", 0.4117, 0.1771, 0.8001], ["Al", 0.2457, 0.0793, 0.3224], ["Al", 0.2374, 0.6007, 0.4775], ["O", 0.1824, 0.6083, 0.3133], ["O", 0.8029, 0.7425, 0.7325], ["O", 0.2577, 0.0023, 0.5657], ["Al", 0.2512, 0.6615, 0.6765], ["O", 0.9236, 0.0297, 0.4301], ["O", 0.9037, 0.3377, 0.7103], ["O", 0.9342, 0.0549, 0.7448], ["O", 0.5525, 0.6226, 0.7709], ["Zr", 0.2175, 0.7468, 0.3731], ["O", 0.6454, 0.9014, 0.5794], ["O", 0.4463, 0.5045, 0.5681], ["O", 0.394, 0.4767, 0.6955], ["O", 0.1419, 0.55, 0.8361], ["Zr", 0.4853, 0.9111, 0.756], ["Al", 0.2554, 0.8771, 0.6128], ["Al", 0.8718, 0.8576, 0.4517], ["O", 0.733, 0.6806, 0.8559], ["O", 0.4711, 0.5202, 0.4102], ["O", 0.9917, 0.2831, 0.302], ["O", 0.2283, 0.0691, 0.8115], ["Zr", 0.8107, 0.623, 0.7977], ["O", 0.932, 0.8083, 0.6398], ["O", 0.6133, 0.2422, 0.6729], ["O", 0.3095, 0.2009, 0.3771], ["Zr", 0.2689, 0.3783, 0.6217], ["O", 0.5178, 0.1513, 0.3898], ["O", 0.3956, 0.2715, 0.6264], ["H", 0.4299, 0.1519, 0.2536], ["H", 0.2928, 0.3759, 0.2094], ["H", 0.6371, 0.9643, 0.3096], ["H", 0.2373, 0.5995, 0.2855], ["H", 0.4812, 0.3784, 0.854], ["H", 0.2269, 0.8265, 0.9128], ["H", 0.4621, 0.8295, 0.9114], ["H", 0.3326, 0.4936, 0.8777]]}, "definitions": "The barrier for holes is the channel's valence edge less the insulator's, and that for electrons is the insulator's conduction edge less the channel's. By our own rule, the glass's valence edge passes over one filled level for every 20 anions, which in oxides usually puts it 0.2 to 0.7 eV under the highest, and with nitrogen can put it further. Its conduction edge passes over up to as many empty levels that are spread over fewer than ten atoms.", "run_times": ["r²SCAN and HSE06 on the channel in our DFT code, 2 runs (3 to 12 atoms): 22 to 28 s each on 16 vCPUs (AMD EPYC, Intel Xeon).", "melt, quench and vibrations of the glass with PET-MAD, 6 runs (110 atoms): 1,083 to 4,447 s each on 4 vCPUs (AMD EPYC, Intel Xeon).", "r²SCAN relaxation of the glass in our DFT code, 6 runs (110 atoms): 102 to 348 s each on 16 vCPUs (AMD EPYC, Intel Xeon).", "levels of the glass in our DFT code, once with HSE06 and twice with dielectric-dependent PBE0, 6 runs (110 atoms): 188 to 1,112 s each on 16 vCPUs (AMD EPYC, Intel Xeon).", "melt and quench of the film with PET-MAD, 16 runs (133 atoms): 1,001 to 3,455 s each on 4 vCPUs (AMD EPYC, Intel Xeon).", "relaxation of the sheet on the film with PET-MAD and D3, 16 runs (169 atoms): 273 to 948 s each on 4 vCPUs (AMD EPYC, Intel Xeon).", "r²SCAN+rVV10 relaxation of the stack in our DFT code, 16 runs (169 atoms): 58 to 124 s each on 16 vCPUs (AMD EPYC)."]}